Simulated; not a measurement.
{"formula": "PbMn2SnO6", "space_group": "R3", "property": "magnetocrystalline anisotropy and orbital moments", "method": {"name": "r²SCAN with spin–orbit coupling, in the projected form, by second variation, without the spins' canting", "program": "dft", "known_error": "On insulators with first-row d³ or high-spin d⁵ ions in our tests, it missed the measured anisotropy by up to 0.35 meV per magnetic atom. On eight of those in the DFT code, second variation missed by up to 0.13 meV, which was half of that crystal's measured value, and gave the wrong sign for one with a tiny anisotropy. r²SCAN has no unique form for spins that can tilt. On 60 random magnets with small cells, in the DFT code but with older PAW data and coarser k-meshes, the spin–orbit part in its multicollinear form, which we trust less, differed from the projected form's by a median of 21%, and had the other sign for 6."}, "notes": ["The anisotropy is for 0 K, and includes the dipolar energy. We haven't tested the orbital moments against measurements.", "An element's sites are numbered as they come in the structure.", "The remaining notes are on the crystal's structure and ground state.", "In our tests on oxides of divalent Mn or Ni, the gap in r²SCAN with a U was mostly too narrow, by up to 1.8 eV.", "r²SCAN+U can choose the wrong magnetic order, or give one to a crystal that really has none."], "caution": "Some of these results are doubtful; see the notes after them.", "values": {"anisotropy_constant_MJ_per_m3": 0.0057, "anisotropy_energy_meV_per_magnetic_atom": 0.0022, "easy_axis": "c", "direction_is_clear_of_the_known_error": false, "spin_magnetisation_T": 0.76, "orbital_moments_μB": {"spins along c": {"Mn1": -0.015}, "spins along a": {"Mn1": -0.015}}}, "structure": {"cell": {"a": 5.351, "c": 14.801}, "sites": [["Pb", "3a", 0, 0, 0], ["Mn", "3a", 0, 0, 0.2211], ["Mn", "3a", 0, 0, 0.7365], ["Sn", "3a", 0, 0, 0.5291], ["O", "9b", 0.0342, 0.6767, 0.8071], ["O", "9b", 0.1058, 0.3356, 0.2912]], "relaxed_in": "r²SCAN+U (U = 1.7 eV on Mn)", "starting_structure": "a calculated one from the Alexandria database"}, "ground_state": {"method": "r²SCAN+U", "program": "dft", "energy_above_hull_meV_per_atom": 106, "magnetic_order": "ferromagnetic"}, "notes_on_the_results": {"notes": ["Spin–orbit coupling is added to the collinear state by second variation. In r²SCAN the spin moments within atomic spheres are Mn1 2.76, Mn2 4.05, O1 0.03 μB. This calculation leaves out the U, so its moments and gap differ from the ground state's. Without spin–orbit coupling, and on a rough k-mesh, the gap is about 0.8 eV.", "The easy axis comes out as c. Spins at right angles to it, along a, cost 0.0022 meV per magnetic atom more, so K = 0.0057 MJ/m³, to within about 0.0169 from the k-points and their smearing. K is too near its error, so which direction is easier isn't settled.", "In meV per magnetic atom, the energy along a less that along c is made of +0.0001 from spin–orbit coupling in second variation and +0.0021 from the dipolar fields between the atoms (without a sample's shape). Half the change in each element's spin–orbit energy is Pb −0.0128, Mn +0.0121, Sn −0.0003, O +0.0003. That splits what two elements cause together equally between them, and would add up to the first part if second order were exact.", "Orbital moments are means over a site's atoms, projected on orthogonalised (Löwdin) atomic orbitals, in second variation, and positive where parallel to the atom's spin.", "The anisotropy field 2|K|/M would be 0.0188 T and the hardness 0.11, but no field, magnetic hardness or energy product is given as a value, since K's sign isn't settled.", "The elements' parts nearly cancel, so second variation may be far off a self-consistent result.", "The dipolar part is summed over the spin density of the run without spin–orbit coupling. It leaves out each atom's field on itself, taking an atom to be all the points that lie nearest to it. With touching spheres as the atoms, it would be +0.0017 meV per magnetic atom, in place of +0.0021.", "In its projected form, r²SCAN sees the spin density only along the direction that is being tested, so a tilt of the spins away from that direction has no exchange field. Symmetry lets the spins cant when they lie along some of these directions. The projected form leaves out the energy of that canting, which can exceed the whole anisotropy, and reverse its sign. Second variation in the multicollinear form, which includes canting but can also give an ion a false anisotropy, above all one of spin ½, would make the whole energy along a less that along c −0.0052 meV per magnetic atom, in place of +0.0022, and a the easiest direction.", "By the DFT code's own check, second variation's spin–orbit part may be off even in sign, through terms of higher order in the coupling or too coarse a k-mesh.", "The finest k-mesh has 1,000 points, with a smearing of 0.05 eV. The directions are compared by their free energies at that smearing. The PAW data and the cutoff, of 594 eV, are the defaults of the DFT code."]}, "run_times": {"this_property": ["r²SCAN single point (10 atoms, 5×5×5 k-mesh, spin-polarised): 42 s on 4 vCPUs (Intel Xeon).", "NumPy and SciPy, dipolar sum over the spin density: 12 s on 4 vCPUs (Intel Xeon).", "r²SCAN single point with force-theorem magnetic anisotropy, continued from the converged state, 2 runs (10 atoms, 5×5×5 k-mesh, 10×10×10 k-mesh for the non-self-consistent bands, spin-polarised): 6.2 to 7.5 min each on 4 vCPUs (Intel Xeon).", "Together these used 59 vCPU-minutes."]}}